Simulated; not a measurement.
{"molecule": "Ti(iPr)Cl3", "what": "The cross section and rate for the ionisation of trichloro(isopropyl)titanium by electrons, with its polarisability, in the gas", "formula": "C3H7Cl3Ti", "ligands": {"iPr": "isopropyl"}, "about": "Each species is calculated as one molecule in vacuum, in its lowest form found. Molecules are chosen to fill series, and some have never been made.", "series": ["The ions of M(iPr)Cl3, in the gas", "The ions of TiCl3X, in the gas"], "method": {"structure": "The lowest form found of the neutral, a singlet, from starts that the learned potential OrbMol-v2 proposed. It was relaxed in ωB97X-D3(BJ), in PySCF.", "cross_section": "The binary-encounter-Bethe (BEB) model of Kim and Rudd (Phys. Rev. A 50, 3954), a formula with no fitted constant, on the binding and kinetic energies of Hartree–Fock orbitals from PySCF 2.15.1. Those are in def2-TZVP. The level with the largest share (98%) of the orbital that ωB97X-D3(BJ)'s ion lacks is moved to ωB97M-V's vertical ionisation energy, as is any that lies above that, and the others keep Hartree–Fock's energies, which are often too deep. The rates depend strongly on those levels, so they're rougher than the peak. It's the total over all the ions that a collision gives, but leaves out excitation followed by autoionisation. Orbitals of like energies are listed together. Atoms beyond Ne have that basis uncontracted, and SBKJC core potentials, after Huo and Kim (Chem. Phys. Lett. 319, 576). Ionisation from those cores is left out.", "on_G₀W₀'s_levels": "The same sum, on ωB97X-D3(BJ)'s orbitals in that basis, with their binding energies from PySCF's G₀W₀ (density-fitted, by analytic continuation), and with no level moved. Each estimates a band of the photoelectron spectrum, without spin–orbit coupling, though beyond about 20 eV a real band often breaks up into satellites. Levels that DFT puts deeper than 40 eV only keep DFT's energies, and are marked so. A level's make-up is Löwdin's, in the free atoms' orbitals.", "dipole_and_polarisability": "ωB97M-V without its VV10 term, in PySCF, with all electrons in x2c-TZVPPall and diffuse functions. The polarisability is the electronic part alone, from the dipole in small static fields."}, "checks_against_measurements": ["On 1 measured peak cross section of a transition metal's compound, BEB on Hartree–Fock's levels is off by 0.30 Å² (2.0%), but that is too few to judge. BEB on G₀W₀'s levels is off by 9.7%.", "The rates, and the cross sections away from the peak, aren't checked.", "On 23 measured first photoelectron bands of transition metals' compounds (mostly closed shells), G₀W₀ is off by a mean of 0.25 eV (2.6%) and at most 0.7 eV, which passes the limit of 5% that was set beforehand. Their deeper levels aren't checked.", "On 16 measured polarisabilities (of hydrides, halides, three metallocenes and OsO4), ωB97M-V is off by a mean of 0.31 Å³ (3.6%), which passes the limit of 6% that was set beforehand, as do its trends. It had no case like this one, so this counts as unchecked."], "vertical_ionisation_energy_eV": {"ωB97M-V": 9.64, "PBE0-D3(BJ)": 9.42, "r²SCAN-D4": 9.21, "B2GP-PLYP-D3(BJ)": 9.49, "CCSD(T)": 9.64}, "Hartree–Fock_orbitals_[binding_eV,kinetic_eV,electrons]": [[11.2, 48.5, 2, "moved to the ionisation energy"], [12.4, 24.1, 2], [12.8, 23.9, 4], [13.4, 23.9, 6], [14.0, 32.9, 2], [14.1, 30.5, 6], [14.7, 27.2, 2], [15.3, 26.7, 2], [16.0, 28.0, 2], [16.9, 25.3, 2], [17.6, 25.3, 2], [22.1, 34.6, 2], [26.1, 35.0, 2], [29.3, 16.5, 2], [29.3, 28.0, 2], [29.5, 19.4, 4], [53.6, 66.1, 6], [84.0, 37.6, 2], [306.2, 435.9, 6]], "BEB_cross_section_Å²": {"10 eV": 0.0381, "12 eV": 0.265, "15 eV": 1.77, "20 eV": 6.45, "30 eV": 13.0, "50 eV": 18.4, "70 eV": 19.6, "100 eV": 19.1, "200 eV": 15.1, "500 eV": 8.86, "1000 eV": 5.37}, "its_peak": {"eV": 74, "Å²": 19.6}, "BEB_rate_coefficient_for_Maxwellian_electrons_m³_per_s": {"kT = 2 eV": {"value": 2.8e-16, "with_the_methods'_highest_and_lowest_ionisation_energies": [2.8e-16, 3.2e-16]}, "kT = 3 eV": {"value": 2.8e-15, "with_the_methods'_highest_and_lowest_ionisation_energies": [2.8e-15, 3e-15]}, "kT = 5 eV": {"value": 2.2e-14, "with_the_methods'_highest_and_lowest_ionisation_energies": [2.2e-14, 2.2e-14]}, "kT = 10 eV": {"value": 1.3e-13, "with_the_methods'_highest_and_lowest_ionisation_energies": [1.3e-13, 1.3e-13]}}, "on_G₀W₀'s_levels": {"G₀W₀_levels_[binding_eV,kinetic_eV,electrons,make-up]": [[9.9, 51.2, 2, "48% C 2p, 23% Ti 3d"], [11.5, 24.5, 2, "99% Cl 3p"], [11.9, 24.7, 4, "92% Cl 3p"], [12.5, 25.8, 6, "80% Cl 3p"], [12.9, 29.0, 2, "40% C 2p, 30% Cl 3p"], [13.0, 33.2, 2, "67% C 2p, 24% H 1s"], [13.0, 34.2, 4, "74% Cl 3p"], [13.4, 28.3, 2, "82% Cl 3p"], [14.3, 27.3, 2, "57% C 2p, 36% H 1s"], [14.8, 28.8, 2, "68% C 2p, 24% H 1s"], [15.6, 25.5, 2, "66% C 2p, 26% H 1s"], [16.1, 26.0, 2, "66% C 2p, 24% H 1s"], [19.6, 35.3, 2, "33% C 2s, 32% H 1s"], [22.9, 35.9, 2, "49% C 2s, 33% H 1s"], [24.5, 17.0, 6, "86% Cl 3s"], [25.1, 33.8, 2, "55% C 2s, 20% H 1s"], [46.1, 65.1, 6, "98% Ti 3p", "DFT's"], [71.4, 37.0, 2, "97% Ti 3s", "DFT's"], [280.1, 435.5, 6, "99% C 1s", "DFT's"]], "BEB_cross_section_Å²": {"10 eV": 0.0076, "12 eV": 0.272, "15 eV": 2.89, "20 eV": 8.31, "30 eV": 15.6, "50 eV": 21.4, "70 eV": 22.4, "100 eV": 21.7, "200 eV": 17.0, "500 eV": 9.84, "1000 eV": 5.94}, "its_peak": {"eV": 72, "Å²": 22.4}, "BEB_rate_coefficient_for_Maxwellian_electrons_m³_per_s": {"kT = 2 eV": 3.9e-16, "kT = 3 eV": 3.8e-15, "kT = 5 eV": 2.8e-14, "kT = 10 eV": 1.5e-13}, "agreement": "Its first level, at 9.92 eV, is 3% above ωB97M-V's vertical ionisation energy. Its peak is 14% above that on Hartree–Fock's levels, and its rate at kT = 3 eV is 37% above theirs."}, "in_ωB97M-V": {"dipole_moment_D": 2.56, "mean_polarisability_Å³": 17.6}, "atoms_in_ωB97X-D3(BJ)_Å": "Ti 0.000 0.000 0.000; C 1.538 -0.540 -2.422; C 0.750 -1.293 -1.351; C 1.551 -2.386 -0.646; H 1.882 -1.244 -3.199; H 2.432 -0.060 -1.993; H 0.936 0.236 -2.917; H -0.193 -1.701 -1.768; H 0.960 -2.912 0.119; H 1.890 -3.137 -1.381; H 2.449 -1.971 -0.161; Cl -1.208 -1.225 1.346; Cl -1.205 1.404 -1.162; Cl 1.766 0.887 0.929", "run_times": ["ωB97X-D3(BJ) relaxations of a neutral species, with its vibrations, and its single points in four functionals and with spin–orbit coupling, and its ions at that structure, its Hartree–Fock orbitals and its dipole in small fields, in PySCF (14 atoms): 827 s on 8 vCPUs (AMD EPYC).", "ωB97X-D3(BJ) single points of a neutral and its cation, with the neutral's Hartree–Fock orbitals and G0W0 levels, in PySCF (14 atoms): 198 s on 8 vCPUs (AMD EPYC)."]}